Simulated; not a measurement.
{"formula": "NaMg2(SeO3)2(OH)", "space_group": "Pnma", "property": "spin–orbit splittings at the band edges", "method": {"name": "r²SCAN with spin–orbit coupling", "program": "dft", "known_error": "In our tests on 11 semiconductors with no atom heavier than tellurium, r²SCAN's split-off energies were typically 5% under the measured ones (in Carrier and Wei, arXiv:cond-mat/0403409), while its gaps are usually too narrow, and its spin splittings have had only one test against measurement (Sakano et al., arXiv:1205.3005)."}, "notes": ["The bands, and so the gap, were made self-consistent with spin–orbit coupling, with no atom moved.", "The crystal has an inversion, which with time reversal keeps every level twofold, so no band's spins are split.", "The remaining notes are on the crystal's structure and ground state.", "The gap in r²SCAN is typically 20 to 30% too narrow, by our tests."], "values": {"r²SCAN_gap_without_the_coupling_eV": 5.07, "r²SCAN_gap_with_the_coupling_eV": 5.06, "valence_top_at": "Γ", "conduction_bottom_at": "Γ", "valence_spin_splitting_meV": 0, "valence_spin_splitting_coefficient_α_eV_Å": 0, "conduction_spin_splitting_meV": 0, "conduction_spin_splitting_coefficient_α_eV_Å": 0}, "structure": {"cell": {"a": 13.232, "b": 6.049, "c": 8.265}, "sites": [["Na", "4c", 0.2502, 0.25, 0.3737], ["Mg", "4a", 0, 0, 0], ["Mg", "4c", 0.1131, 0.25, 0.7162], ["H", "4c", 0.1599, 0.25, 0.0328], ["Se", "4c", 0.3287, 0.25, 0.7269], ["Se", "4c", 0.4724, 0.25, 0.1199], ["O", "4c", 0.0871, 0.25, 0.47], ["O", "4c", 0.1001, 0.25, 0.9665], ["O", "4c", 0.3927, 0.25, 0.5446], ["O", "8d", 0.0182, 0.5303, 0.7494], ["O", "8d", 0.244, 0.0422, 0.697]], "relaxed_in": "r²SCAN", "starting_structure": "a calculated one from the Materials Project"}, "ground_state": {"method": "r²SCAN", "program": "dft", "energy_above_hull_meV_per_atom": 0, "magnetic_order": "none"}, "notes_on_the_results": {"notes": ["Without the coupling, neither edge is a threefold level that lies clear of the other bands, so no split-off energy is given."]}, "run_times": {"this_property": ["r²SCAN+SOC single point with band energies (52 atoms, 18 k-points, with a search for the band edges over many further k-points): 48 s on 16 vCPUs (AMD EPYC)."]}}